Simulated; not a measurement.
{"material": "amorphous Zr₅₃Y₃₃Hf₁₄ oxynitride with 24% N", "family": "amorphous high-κ oxides", "design": {"base": "Zr", "second": "Y", "second_percent": 33, "third": "Hf", "third_percent": 14, "fourth": null, "fourth_percent": 0, "nitrogen": 24}, "nominal_atomic_percent": {"Hf": 5.31, "N": 14.9, "O": 47.19, "Y": 12.51, "Zr": 20.09}, "method": "One cell of this glass, which learned potentials quenched from the melt and DFT then relaxed. One cell's values scatter about the glass's. Springs kept the hot anions from pairing. So fast a quench leaves more disorder than a real glass has, and the composition may really crystallise or unmix. VASP then calculated the cells in r²SCAN+rVV10 at one k-point, without spin. A cell counts as relaxed if no force is over 0.15 eV/Å. A learned potential proposes how the ions follow a strain or a field, and directions in which it slides are pinned. That can leave one cell's modulus a fifth too high. The moduli are Voigt's averages, an upper bound. Neighbours are counted within 1.32 times the cation's usual distance to its three nearest anions, and their means are over the cations. The mean bond length averages each kind of bond's median. The formation energy is from the elements' crystals and molecules, whose runs had their own cutoff and k-meshes, with no correction. The electrons' responses are plain r²SCAN's. The spectrum is of independent electrons on a finer mesh, with the empty bands raised by HSE06's shift. Tauc's line is fitted where α is 30,000 to 200,000 per cm, and no gap is given where it ends well below the cells' lowest transitions. The index is at 633 nm, from ε∞ in a finite field, with that spectrum's dispersion.", "check_against_measurements": {"summary": "Against measurements on dense films and bulk glasses of oxides and oxynitrides, this method's mean error, and its root-mean-square error in a change, were: density 1% low and 5% (45 cases); Young's modulus 18% low and 21% (29 cases); index 1% high and 3% (34 cases); dielectric constant κ 3% low and 37% (76 cases); Tauc gap 13% low and 23% (31 cases, and 1 with no value). Over amorphous materials of all sorts, they were 1% high and 2% for 50 bond lengths, and 1% high and 13% for 53 coordination numbers. No formation energy or thermal conductivity was compared.", "properties": {"density": {"bar": "met", "least_change_taken_as_resolved": "12%"}, "Young's modulus": {"bar": "missed, with an error in a change of 21% (23% among films), against a bar of 11% and 64% for predicting no change", "least_change_taken_as_resolved": "26%"}, "refractive index": {"bar": "missed, with an error in a change of 4.1% among films, against a bar of 3.5% and 19% for predicting no change", "least_change_taken_as_resolved": "7%"}, "dielectric constant κ": {"bar": "missed, with an error in a change of 37% (45% among films), against a bar of 15% and 90% for predicting no change", "least_change_taken_as_resolved": "57%"}, "Tauc gap": {"bar": "missed, with an error in a change of 23%, against a bar of 9% and 39% for predicting no change", "least_change_taken_as_resolved": "26%"}, "mean bond length": {"bar": "missed, with an error in a change of 2.7% among films, against a bar of 2% and 22% for predicting no change", "least_change_taken_as_resolved": "4%"}, "mean coordination number": {"bar": "missed, with an error in a change of 13% (15% among films), against a bar of 10% and 69% for predicting no change", "least_change_taken_as_resolved": "17%"}}}, "known_limit": "In the comparison with measurements, five of nine films with much La or Zr had a calculated κ of 1.6 to 1.8 times the measured one, though two of LaLuO₃ had a third too little. So a rise in κ that comes from adding either may not be real.", "atoms_in_the_cell": {"Hf": 5, "N": 15, "O": 47, "Y": 13, "Zr": 20}, "density_g_per_cm3": 5.656, "youngs_modulus_gpa": 125.205, "mean_coordination": 5.789, "mean_bond_length_angstrom": 2.179, "formation_energy_ev_per_atom": -3.202, "static_dielectric_constant": 19.179, "refractive_index": 2.236, "tauc_gap_ev": 3.756, "bulk_modulus_gpa": 107.506, "shear_modulus_gpa": 47.938, "electronic_dielectric_constant": 4.75, "hse06_gap_between_levels_at_gamma_ev": 3.677, "failures": [], "structure_from_the_learned_potential": {"cubic_cell_side_angstrom": 11.244, "positions_angstrom": {"Hf": [[2.622, 2.442, 8.086], [6.475, 5.746, 10.393], [3.479, 1.971, 1.979], [4.134, 6.937, 1.853], [10.191, 4.773, 4.029]], "N": [[2.921, 9.384, 5.735], [0.983, 3.945, 4.454], [8.703, 9.314, 4.43], [7.709, 4.97, 0.687], [9.493, 0.293, 8.914], [1.173, 9.827, 8.755], [7.054, 8.757, 2.286], [5.912, 10.965, 3.753], [6.998, 4.985, 6.757], [2.224, 4.006, 9.503], [11.023, 4.207, 10.952], [8.514, 6.196, 4.053], [6.099, 9.609, 6.377], [8.939, 0.368, 2.856], [8.739, 2.096, 0.283]], "O": [[8.863, 0.784, 5.849], [1.187, 9.509, 0.285], [1.071, 3.028, 6.856], [5.298, 1.928, 1.0], [3.901, 3.67, 7.158], [0.787, 1.521, 9.16], [5.424, 7.048, 8.989], [2.621, 0.853, 6.633], [9.389, 7.724, 1.278], [6.674, 0.974, 9.2], [2.971, 6.491, 3.606], [1.569, 2.736, 1.707], [4.96, 5.694, 0.456], [8.444, 5.847, 9.43], [6.562, 3.494, 3.877], [0.201, 0.631, 6.039], [9.86, 3.981, 6.037], [2.449, 6.969, 9.394], [2.258, 6.551, 1.107], [3.471, 11.067, 1.868], [2.788, 6.203, 6.508], [11.017, 9.431, 2.773], [8.845, 3.334, 8.61], [4.573, 8.526, 3.333], [5.673, 7.102, 5.364], [11.053, 9.339, 5.784], [6.194, 1.315, 6.25], [9.356, 3.176, 3.195], [4.301, 8.531, 0.642], [6.265, 10.757, 0.185], [8.899, 7.244, 7.016], [3.897, 3.87, 2.401], [0.158, 0.863, 0.517], [11.185, 6.359, 5.209], [3.138, 1.468, 3.987], [4.316, 1.609, 8.725], [11.079, 5.682, 2.484], [3.971, 10.205, 9.828], [2.975, 1.545, 11.154], [0.272, 0.946, 3.503], [9.368, 10.126, 0.022], [7.557, 9.157, 8.881], [7.138, 7.55, 11.167], [11.176, 5.485, 7.962], [5.612, 4.258, 9.411], [11.133, 7.301, 10.498], [5.922, 6.033, 2.83]], "Y": [[3.844, 5.45, 8.522], [10.282, 1.998, 7.469], [1.296, 10.852, 1.989], [1.868, 4.799, 2.561], [5.766, 8.936, 10.194], [9.065, 7.979, 10.192], [6.711, 7.613, 7.323], [7.499, 11.007, 7.415], [7.343, 1.472, 4.293], [5.964, 3.925, 1.75], [5.969, 2.923, 7.757], [4.465, 11.223, 5.569], [0.311, 7.566, 1.439]], "Zr": [[1.106, 5.056, 6.245], [11.16, 10.996, 9.965], [7.729, 6.726, 1.945], [6.594, 9.04, 4.425], [1.46, 1.991, 4.951], [1.442, 10.266, 6.754], [1.225, 2.696, 10.872], [10.146, 10.924, 4.651], [5.253, 10.078, 2.014], [0.801, 5.643, 9.739], [10.0, 1.791, 1.954], [4.743, 0.817, 10.463], [2.395, 8.871, 10.071], [9.05, 3.947, 10.641], [8.139, 0.457, 10.527], [8.896, 5.085, 7.457], [3.627, 7.586, 5.129], [6.737, 5.329, 4.728], [8.897, 9.628, 2.135], [9.764, 7.788, 5.335]]}}, "structure_relaxed_by_dft": {"cubic_cell_side_angstrom": 11.239, "positions_angstrom": {"Hf": [[2.622, 2.423, 8.097], [6.479, 5.743, 10.369], [3.475, 1.989, 1.952], [4.128, 6.918, 1.844], [10.179, 4.76, 4.044]], "N": [[2.909, 9.383, 5.73], [0.981, 3.933, 4.449], [8.688, 9.31, 4.424], [7.712, 4.968, 0.686], [9.487, 0.288, 8.899], [1.165, 9.814, 8.775], [7.049, 8.75, 2.273], [5.892, 10.949, 3.762], [6.987, 4.997, 6.766], [2.215, 4.015, 9.487], [11.026, 4.231, 10.961], [8.499, 6.185, 4.065], [6.099, 9.603, 6.373], [8.935, 0.37, 2.855], [8.759, 2.102, 0.286]], "O": [[8.869, 0.789, 5.844], [1.204, 9.503, 0.315], [1.08, 3.019, 6.85], [5.309, 1.922, 1.013], [3.886, 3.662, 7.159], [0.793, 1.52, 9.15], [5.429, 7.038, 8.98], [2.615, 0.849, 6.62], [9.386, 7.722, 1.294], [6.674, 0.989, 9.204], [2.944, 6.496, 3.583], [1.553, 2.73, 1.702], [4.973, 5.697, 0.449], [8.424, 5.864, 9.413], [6.541, 3.487, 3.87], [0.2, 0.628, 6.035], [9.863, 3.966, 6.039], [2.462, 6.964, 9.391], [2.247, 6.531, 1.08], [3.482, 11.085, 1.792], [2.795, 6.195, 6.502], [11.025, 9.425, 2.806], [8.854, 3.344, 8.606], [4.563, 8.518, 3.319], [5.652, 7.092, 5.372], [11.039, 9.339, 5.795], [6.21, 1.312, 6.244], [9.333, 3.171, 3.204], [4.295, 8.517, 0.636], [6.265, 10.746, 0.178], [8.907, 7.252, 7.007], [3.886, 3.889, 2.38], [0.177, 0.856, 0.524], [11.177, 6.337, 5.228], [3.128, 1.445, 3.95], [4.324, 1.577, 8.681], [11.058, 5.687, 2.508], [3.968, 10.206, 9.822], [3.002, 1.622, 11.111], [0.269, 0.947, 3.504], [9.356, 10.115, 0.022], [7.547, 9.144, 8.874], [7.132, 7.544, 11.16], [11.172, 5.485, 7.97], [5.604, 4.237, 9.419], [11.136, 7.332, 10.503], [5.916, 6.034, 2.829]], "Y": [[3.842, 5.439, 8.521], [10.292, 1.998, 7.458], [1.309, 10.848, 2.01], [1.85, 4.796, 2.547], [5.76, 8.923, 10.186], [9.06, 7.989, 10.186], [6.719, 7.597, 7.322], [7.508, 11.011, 7.413], [7.337, 1.474, 4.282], [5.966, 3.916, 1.741], [5.964, 2.924, 7.743], [4.468, 11.215, 5.598], [0.311, 7.57, 1.46]], "Zr": [[1.111, 5.046, 6.258], [11.147, 10.983, 9.966], [7.726, 6.721, 1.942], [6.577, 9.043, 4.431], [1.467, 1.977, 4.948], [1.432, 10.258, 6.762], [1.207, 2.699, 10.862], [10.146, 10.922, 4.652], [5.24, 10.069, 2.012], [0.808, 5.668, 9.752], [10.006, 1.798, 1.963], [4.748, 0.811, 10.445], [2.397, 8.857, 10.092], [9.055, 3.949, 10.642], [8.133, 0.46, 10.53], [8.905, 5.091, 7.45], [3.612, 7.57, 5.119], [6.709, 5.32, 4.73], [8.894, 9.62, 2.156], [9.772, 7.786, 5.322]]}}, "run_times": ["melt and quench on the learned potential PET-MAD-S 1.6 (with VASP's single points, to correct its pressure), 6 runs (98 to 103 atoms): 4,940 to 7,031 s each on 4 vCPUs (Intel Xeon).", "r²SCAN+rVV10 relaxation in VASP, 6 runs (98 to 103 atoms): 273 to 927 s each on 16 vCPUs (AMD EPYC, Intel Xeon).", "r²SCAN response to a field in VASP, 4 runs (98 to 103 atoms): 1,644 to 2,558 s each on 16 vCPUs (AMD EPYC, Intel Xeon).", "r²SCAN+rVV10 force constants in VASP, 4 runs (98 to 103 atoms): 265 to 710 s each on 16 vCPUs (AMD EPYC, Intel Xeon).", "r²SCAN+rVV10 elastic constants in VASP, with no result: 838 s on 16 vCPUs (Intel Xeon).", "HSE06 levels in VASP, 4 runs (98 to 103 atoms): 182 to 406 s each on 16 vCPUs (AMD EPYC, Intel Xeon).", "r²SCAN optical spectrum in VASP, 4 runs (98 to 103 atoms): 357 to 564 s each on 16 vCPUs (AMD EPYC).", "r²SCAN+rVV10 elastic constants in VASP, 5 runs (98 to 103 atoms): 934 to 1,344 s each on 16 vCPUs (AMD EPYC, Intel Xeon)."]}